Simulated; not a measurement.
{"formula": "Ca2YbCu2O4Cl2", "space_group": "I4/mmm", "property": "band gap", "method": {"name": "HSE06, without phonons or spin–orbit coupling", "program": "dft", "known_error": "In our tests HSE06 left no gap in two magnets that are measured to have one of about 1 eV or more."}, "notes": ["The calculation keeps the crystal's symmetry, so it could miss a gap that needs orbitals or charges to order, or atoms to pair.", "The remaining notes are on the crystal's structure and ground state.", "r²SCAN can give a metal moments that are too large, or that the real one lacks, and can choose the wrong order."], "caution": "Some of these results are doubtful; see the notes after them.", "values": {"band_gap_eV": 0.0, "sizes_of_the_largest_moments_within_atomic_spheres_μB": {"Yb": 0.92, "Cu": 0.46}}, "structure": {"cell": {"a": 3.872, "c": 21.096}, "sites": [["Ca", "4e", 0, 0, 0.1473], ["Yb", "2a", 0, 0, 0], ["Cu", "4e", 0, 0, 0.4322], ["O", "8g", 0, 0.5, 0.0717], ["Cl", "4e", 0, 0, 0.2985]], "relaxed_in": "r²SCAN", "starting_structure": "a calculated one from the Open Quantum Materials Database"}, "ground_state": {"method": "r²SCAN", "program": "dft", "energy_above_hull_meV_per_atom": 68, "band_gap_eV": 0.0, "band_gap_with_spin_orbit_eV": 0.0, "magnetic_order": "antiferromagnetic"}, "notes_on_the_results": {"notes": ["HSE06's run for the gap ends with other moments than the ground state's: the net moment per formula unit goes from 0.00 to 0.72 μB.", "The remaining notes are on the crystal's structure and ground state.", "r²SCAN binds trivalent Yb too weakly, by about 0.6 eV for each Yb atom beyond its usual error, and divalent YbCl₂ by 0.4, in our tests against measurement. It also puts Yb's filled 4f levels too high, which narrows the gap of a compound of divalent Yb or closes it. r²SCAN binds monovalent Cu in oxides too weakly against divalent Cu and the metal, by about 0.1 eV for each Cu atom in our test against measurement. So it makes Cu₂O unstable against CuO and Cu, though the real one is stable. r²SCAN binds monovalent Cu in halides too weakly against divalent Cu and the metal, by 0.3 to 0.5 eV for each Cu atom in our tests against measurement. So it makes the real CuCl, CuBr and CuI unstable, and halides with less Cu too stable.", "With an open 4f shell on Yb, the crystal may really have a gap: in our tests r²SCAN left none in NaYbS₂, to which HSE06 gave 2.2 eV."]}, "run_times": {"this_property": ["HSE06 single point with band energies (22 atoms, 60 k-points, bands at 5 k-points, spin-polarised): 4.7 h on 16 vCPUs (Intel Xeon).", "PBEsol+U single point (22 atoms, 15 k-points, spin-polarised): 92 s on 4 vCPUs (Intel Xeon).", "HSE06 single point (22 atoms, 60 k-points, spin-polarised): 2.5 h on 16 vCPUs (Intel Xeon).", "Together these used 115 vCPU-hours."]}}